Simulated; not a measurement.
{"formula": "C21H19P", "space_group": "P1", "property": "effective masses", "method": {"name": "r²SCAN+rVV10 without spin–orbit coupling or phonons, as the bare bands' conductivity masses, averaged over each edge's carriers at 300 K", "program": "The DFT code and BoltzTraP2 26.3.1"}, "notes": ["A carrier's mass is the harmonic mean over directions.", "The distance to the next band is the least at one k-point, among the states within 0.1 eV of the edge.", "Coordinates of k are in the reciprocal axes of the conventional cell.", "The remaining notes are on the crystal's structure and ground state.", "In a crystal of molecules, the gap in r²SCAN+rVV10 was typically 35 to 45% narrower than by G₀W₀ in our tests."], "caution": "Some of these results are doubtful; see the notes after them.", "structure": {"cell": {"a": 5.526, "b": 8.069, "c": 8.996, "alpha": 102.17, "beta": 102.31, "gamma": 92.35}, "sites": [["C", "1a", 0, 0, 0], ["C", "1a", 0.0045, 0.1556, 0.9573], ["C", "1a", 0.0735, 0.7282, 0.3178], ["C", "1a", 0.1363, 0.7965, 0.4781], ["C", "1a", 0.2585, 0.3316, 0.5597], ["C", "1a", 0.3216, 0.2711, 0.418], ["C", "1a", 0.3343, 0.5153, 0.8231], ["C", "1a", 0.4049, 0.4645, 0.6744], ["C", "1a", 0.4688, 0.6045, 0.9626], ["C", "1a", 0.5311, 0.3436, 0.3834], ["C", "1a", 0.5698, 0.938, 0.8656], ["C", "1a", 0.5753, 0.093, 0.8215], ["C", "1a", 0.605, 0.2841, 0.2316], ["C", "1a", 0.6133, 0.538, 0.6378], ["C", "1a", 0.6734, 0.4786, 0.4955], ["C", "1a", 0.6926, 0.8645, 0.2982], ["C", "1a", 0.7531, 0.9309, 0.4582], ["C", "1a", 0.7819, 0.8899, 0.9558], ["C", "1a", 0.7917, 0.2022, 0.8673], ["C", "1a", 0.8518, 0.7622, 0.2258], ["C", "1a", 0.9758, 0.8972, 0.5485], ["H", "1a", 0.0214, 0.9494, 0.6736], ["H", "1a", 0.1673, 0.9628, 0.0683], ["H", "1a", 0.0943, 0.2738, 0.5838], ["H", "1a", 0.1742, 0.2403, 0.9931], ["H", "1a", 0.1981, 0.6471, 0.2644], ["H", "1a", 0.1438, 0.4721, 0.8206], ["H", "1a", 0.2069, 0.1656, 0.3336], ["H", "1a", 0.3097, 0.7687, 0.5469], ["H", "1a", 0.3727, 0.6244, 0.0577], ["H", "1a", 0.3992, 0.8542, 0.8308], ["H", "1a", 0.4093, 0.1289, 0.7515], ["H", "1a", 0.5068, 0.1625, 0.1651], ["H", "1a", 0.5204, 0.8936, 0.2288], ["H", "1a", 0.5678, 0.3766, 0.1581], ["H", "1a", 0.6278, 1.01, 0.5126], ["H", "1a", 0.7271, 0.6455, 0.7187], ["H", "1a", 0.8044, 0.2705, 0.2506], ["H", "1a", 0.7937, 0.3236, 0.8339], ["H", "1a", 0.8344, 0.5383, 0.47], ["P", "1a", 0.7933, 0.684, 0.0134]], "relaxed_in": "r²SCAN+rVV10", "starting_structure": "a measured one from the Crystallography Open Database"}, "values": {"electron_mass_mₑ": 2.8, "electron_masses_by_direction_mₑ": {"at 7° from c": 1.2, "at 12° from the normal to the bc plane": 4.8, "at 4° from the normal to the ac plane": 46}, "electron_density_of_states_mass_mₑ": 4.2, "effective_density_of_conduction_states_at_300_K_per_cm3": 2.2e+20, "conduction_bottom_at": "zone-boundary point k = (0, 0.5, −0.5)", "distance_to_the_next_conduction_band_eV": 0.51, "hole_mass_mₑ": 3.1, "hole_masses_by_direction_mₑ": {"at 3° from a": 1.3, "at 7° from the normal to the ab plane": 5.8, "at 7° from the normal to the ac plane": 29}, "hole_density_of_states_mass_mₑ": 5.3, "effective_density_of_valence_states_at_300_K_per_cm3": 3e+20, "valence_top_at": "zone-boundary point k = (0.5, 0, −0.5)", "distance_to_the_next_valence_band_eV": 0.48}, "ground_state": {"method": "r²SCAN+rVV10", "program": "dft", "energy_above_hull_meV_per_atom": 160, "magnetic_order": "none"}, "notes_on_the_results": {"notes": ["HSE06 puts the valence top at zone-boundary point k = (0.5, 0.5, −0.5), so the holes' masses may differ from these.", "The remaining notes are on the crystal's structure and ground state.", "Its volume ends 6% smaller than in the measured structure from which it began. The calculation leaves out thermal and zero-point expansion."], "on_the_method": {"known_error": "We have no test on crystals of molecules or on bands as narrow as its holes', whose masses depend strongly on the functional, and whose real carriers often hop as small polarons."}}, "run_times": {"this_property": ["r²SCAN+rVV10 single point with band energies, 5 runs (41 atoms, 24 k-points): from 22 s (bands at 74 k-points) to 36 s (bands at 320 k-points) on 16 vCPUs (AMD EPYC), summing to 2.5 min.", "BoltzTraP2, band interpolation and Boltzmann transport (41 atoms, 2 bands, 599 irreducible k-points): 7 s on 4 vCPUs (AMD EPYC).", "Together these used 40 vCPU-minutes."]}}